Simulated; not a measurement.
{"series": "Ions by the loss of dmp from InMeₙ(dmp), in the gas", "what_changes": "the number of Me ligands, n", "about": "These values are gathered from the members' own records, and the series may have further members that aren't given here. A pair of members is compared in the methods that have both. The methods disagree on it if two put it in opposite orders, each by more than any stated margin, and it's otherwise too close to tell if one is within that margin. Signs are counted likewise. A percentage is null where the mean size is within the margin. Agreement between methods doesn't show that they're right.", "quantities": [{"quantity": "the threshold at 0 K of dissociative attachment, with the electron on what is lost, in eV", "methods_and_checks": ["A threshold is the least energy that an electron has to bring for the parts at rest, with no barrier or resonance calculated, and a negative one means that the step gives out energy. Single points in PySCF, in a triple-zeta basis with diffuse functions (quadruple zeta for CCSD(T)), on ωB97X-D3(BJ) structures, with a shared spin–orbit shift and, unless the value is vertical, zero-point energy. A member may never have been made. Each ion has the lowest form that any start reached. Other isomers weren't searched for, and may lie lower. Thresholds of attachment aren't checked against measurements."], "members": [{"member": "e⁻ + In(dmp) → In + dmp⁻", "ωB97M-V": 2.43, "PBE0-D3(BJ)": 2.49, "r²SCAN-D4": 2.43, "B2GP-PLYP-D3(BJ)": 2.59, "CCSD(T)": 2.46}, {"member": "e⁻ + InMe(dmp) → InMe + dmp⁻", "ωB97M-V": 1.51, "PBE0-D3(BJ)": 1.61, "r²SCAN-D4": 1.62, "B2GP-PLYP-D3(BJ)": 1.57}, {"member": "e⁻ + InMe2(dmp) → InMe2 + dmp⁻", "ωB97M-V": 3.25, "PBE0-D3(BJ)": 3.2, "r²SCAN-D4": 3.07, "B2GP-PLYP-D3(BJ)": 3.34, "CCSD(T)": 3.3}], "agreement": {"margin": 0.05, "all methods": {"on_each_member's_sign": {"agree": 3, "disagree": 0}, "on_each_pair's_order": {"agree": 3, "disagree": 0}}, "PBE0-D3(BJ) against ωB97M-V": {"on_each_member's_sign": {"agree": 3, "disagree": 0}, "on_each_pair's_order": {"agree": 3, "disagree": 0}, "mean_difference": 0.0367, "mean_absolute_difference_as_percent_of_the_mean_size": 2.9, "mean_absolute_difference_in_changes_between_members_as_percent_of_their_mean_size": 8.6}, "r²SCAN-D4 against ωB97M-V": {"on_each_member's_sign": {"agree": 3, "disagree": 0}, "on_each_pair's_order": {"agree": 3, "disagree": 0}, "mean_difference": -0.0233, "mean_absolute_difference_as_percent_of_the_mean_size": 4.0, "mean_absolute_difference_in_changes_between_members_as_percent_of_their_mean_size": 16.7}, "B2GP-PLYP-D3(BJ) against ωB97M-V": {"on_each_member's_sign": {"agree": 3, "disagree": 0}, "on_each_pair's_order": {"agree": 3, "disagree": 0}, "mean_difference": 0.103, "mean_absolute_difference_as_percent_of_the_mean_size": 4.3, "mean_absolute_difference_in_changes_between_members_as_percent_of_their_mean_size": 5.7}, "CCSD(T) against ωB97M-V": {"on_each_member's_sign": {"agree": 2, "disagree": 0}, "on_each_pair's_order": {"agree": 1, "disagree": 0}, "mean_difference": 0.04, "mean_absolute_difference_as_percent_of_the_mean_size": 1.4, "mean_absolute_difference_in_changes_between_members_as_percent_of_their_mean_size": 2.4}}}, {"quantity": "the threshold at 0 K of dissociative ionisation, in eV", "methods_and_checks": ["A threshold is the least energy that an electron has to bring for the parts at rest, with no barrier or resonance calculated, and a negative one means that the step gives out energy. Single points in PySCF, in a triple-zeta basis with diffuse functions (quadruple zeta for CCSD(T)), on ωB97X-D3(BJ) structures, with a shared spin–orbit shift and, unless the value is vertical, zero-point energy. A member may never have been made. Each ion has the lowest form that any start reached. Other isomers weren't searched for, and may lie lower. The check that follows covers only the members that are marked as within it. On 16 measured thresholds of dissociative ionisation (of halomethanes, three hydrides and three carbonyls), ωB97M-V is off by a mean of 0.25 eV (2.1%), which passes the limit of 3% that was set beforehand, as do its trends."], "members": [{"member": "e⁻ + In(dmp) → In⁺ + dmp + 2 e⁻", "ωB97M-V": 8.23, "PBE0-D3(BJ)": 8.2, "r²SCAN-D4": 8.22, "B2GP-PLYP-D3(BJ)": 8.26, "CCSD(T)": 8.28}, {"member": "e⁻ + InMe(dmp) → InMe⁺ + dmp + 2 e⁻", "ωB97M-V": 8.95, "PBE0-D3(BJ)": 8.78, "r²SCAN-D4": 8.75, "B2GP-PLYP-D3(BJ)": 8.84}, {"member": "e⁻ + InMe2(dmp) → InMe2⁺ + dmp + 2 e⁻", "ωB97M-V": 9.1, "PBE0-D3(BJ)": 8.89, "r²SCAN-D4": 8.84, "B2GP-PLYP-D3(BJ)": 9.07, "CCSD(T)": 9.22}], "agreement": {"margin": 0.05, "all methods": {"on_each_member's_sign": {"agree": 3, "disagree": 0}, "on_each_pair's_order": {"agree": 3, "disagree": 0}}, "PBE0-D3(BJ) against ωB97M-V": {"on_each_member's_sign": {"agree": 3, "disagree": 0}, "on_each_pair's_order": {"agree": 3, "disagree": 0}, "mean_difference": -0.137, "mean_absolute_difference_as_percent_of_the_mean_size": 1.6, "mean_absolute_difference_in_changes_between_members_as_percent_of_their_mean_size": 20.7}, "r²SCAN-D4 against ωB97M-V": {"on_each_member's_sign": {"agree": 3, "disagree": 0}, "on_each_pair's_order": {"agree": 3, "disagree": 0}, "mean_difference": -0.157, "mean_absolute_difference_as_percent_of_the_mean_size": 1.8, "mean_absolute_difference_in_changes_between_members_as_percent_of_their_mean_size": 28.7}, "B2GP-PLYP-D3(BJ) against ωB97M-V": {"on_each_member's_sign": {"agree": 3, "disagree": 0}, "on_each_pair's_order": {"agree": 3, "disagree": 0}, "mean_difference": -0.0367, "mean_absolute_difference_as_percent_of_the_mean_size": 0.6, "mean_absolute_difference_in_changes_between_members_as_percent_of_their_mean_size": 16.1}, "CCSD(T) against ωB97M-V": {"on_each_member's_sign": {"agree": 2, "disagree": 0}, "on_each_pair's_order": {"agree": 1, "disagree": 0}, "mean_difference": 0.085, "mean_absolute_difference_as_percent_of_the_mean_size": 1.0, "mean_absolute_difference_in_changes_between_members_as_percent_of_their_mean_size": 8.0}}}, {"quantity": "the threshold at 0 K of dissociative attachment, with the electron on what remains, in eV", "methods_and_checks": ["A threshold is the least energy that an electron has to bring for the parts at rest, with no barrier or resonance calculated, and a negative one means that the step gives out energy. Single points in PySCF, in a triple-zeta basis with diffuse functions (quadruple zeta for CCSD(T)), on ωB97X-D3(BJ) structures, with a shared spin–orbit shift and, unless the value is vertical, zero-point energy. A member may never have been made. Each ion has the lowest form that any start reached. Other isomers weren't searched for, and may lie lower. Thresholds of attachment aren't checked against measurements."], "members": [{"member": "e⁻ + In(dmp) → In⁻ + dmp", "note": "One determinant may give only part of the spin–orbit lowering of the free In⁻, so thresholds that produce it may be too high.", "ωB97M-V": 2.23, "PBE0-D3(BJ)": 2.0, "r²SCAN-D4": 1.85, "B2GP-PLYP-D3(BJ)": 2.3, "CCSD(T)": 2.23}, {"member": "e⁻ + InMe(dmp) → InMe⁻ + dmp", "ωB97M-V": 1.44, "PBE0-D3(BJ)": 1.27, "r²SCAN-D4": 1.19, "B2GP-PLYP-D3(BJ)": 1.41}, {"member": "e⁻ + InMe2(dmp) → InMe2⁻ + dmp", "ωB97M-V": 2.06, "PBE0-D3(BJ)": 1.92, "r²SCAN-D4": 1.77, "B2GP-PLYP-D3(BJ)": 2.05, "CCSD(T)": 2.05}], "agreement": {"margin": 0.05, "all methods": {"on_each_member's_sign": {"agree": 3, "disagree": 0}, "on_each_pair's_order": {"agree": 3, "disagree": 0}}, "PBE0-D3(BJ) against ωB97M-V": {"on_each_member's_sign": {"agree": 3, "disagree": 0}, "on_each_pair's_order": {"agree": 3, "disagree": 0}, "mean_difference": -0.18, "mean_absolute_difference_as_percent_of_the_mean_size": 9.4, "mean_absolute_difference_in_changes_between_members_as_percent_of_their_mean_size": 11.4}, "r²SCAN-D4 against ωB97M-V": {"on_each_member's_sign": {"agree": 3, "disagree": 0}, "on_each_pair's_order": {"agree": 3, "disagree": 0}, "mean_difference": -0.307, "mean_absolute_difference_as_percent_of_the_mean_size": 16.1, "mean_absolute_difference_in_changes_between_members_as_percent_of_their_mean_size": 16.5}, "B2GP-PLYP-D3(BJ) against ωB97M-V": {"on_each_member's_sign": {"agree": 3, "disagree": 0}, "on_each_pair's_order": {"agree": 3, "disagree": 0}, "mean_difference": 0.01, "mean_absolute_difference_as_percent_of_the_mean_size": 1.9, "mean_absolute_difference_in_changes_between_members_as_percent_of_their_mean_size": 12.7}, "CCSD(T) against ωB97M-V": {"on_each_member's_sign": {"agree": 2, "disagree": 0}, "on_each_pair's_order": {"agree": 1, "disagree": 0}, "mean_difference": -0.005, "mean_absolute_difference_as_percent_of_the_mean_size": 0.2, "mean_absolute_difference_in_changes_between_members_as_percent_of_their_mean_size": 5.9}}}]}